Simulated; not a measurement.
{"property": "capture of carriers at a defect's level", "host": "4H-SiC", "formula": "SiC", "space_group": "P6_3mc", "defect": "C on a site of Si next to Si on a site of C", "symbol": "C_Si–Si_C", "level": "(+1/0)", "lies_on": "the hexagonal site of C and the quasi-cubic site of Si", "series": ["Capture at the levels of C_Si–Si_C in 4H-SiC", "Capture at the (+1/0) level of C_Si in 4H-SiC, alone and with a neighbouring defect", "Capture at the (+1/0) level of Si_C in 4H-SiC, alone and with a neighbouring defect"], "method": "Every value is calculated by DFT, and not measured, in our plane-wave PAW DFT code. Each is under its method's name: the screened hybrid HSE06; DD-r²SCAN, which is r²SCAN with a share of 1/ε∞ = 0.151 of unscreened exact exchange; the middle-range hybrid HISS; or plain r²SCAN, whose gap is too narrow. The cell has 160 sites, on r²SCAN's lattice, with a shifted 2×2×2 k-mesh and smooth cutoffs centred on 390 eV (HSE06, DD-r²SCAN, HISS and r²SCAN). Each charge's start came from a search of many sites, shapes and spins in r²SCAN and HSE06, on an earlier build. HSE06 relaxed those starts. To find two states that a downhill path joins, one charge's structure is then given the other charge and relaxed. Each method relaxed both states at those spins, and followed each along the line through the minima, with closed shells kept unpolarised. Lower electronic states were searched for at both minima's structures, and not at the other points. The points take a looser SCF tolerance than the default, which moved a test's energy by under 0.2 meV. Where the carrier leaves its orbital on the defect, the difference of the two curves is extended as a straight line. Levels have Kumagai and Oba's correction (Phys. Rev. B 89, 195205), and count from that method's own band edges. The ions beyond the cell are added, as a second vibration that a point charge displaces, to the relaxation energies, Huang–Rhys factors, light, barriers and cross-sections. Cross-sections follow Alkauskas, Yan and Van de Walle (Phys. Rev. B 90, 075202), on each method's anharmonic curves. All take HSE06's electron–phonon coupling with the bands within 26 meV of the edge, uncorrected for the cell's charge, and a point charge's Sommerfeld factor at HSE06's harmonic mean mass. That analysis is by our own code. There is no spin–orbit coupling, dispersion term, vibrational entropy or narrowing of the gap by vibrations.", "lab_check": {"result": "This kind missed most of the marks that were set before it was compared with measurements. Only its levels passed. The figures are HSE06's, mostly for Si, Ge and GaN, and no gate oxide or silicon nitride was checked.", "levels": "Passed in HSE06 and DD-r²SCAN, and missed in the other two. 55 of 57 were found, and missed by 0.13 eV on average (10% of the gap), and by up to 0.67. DD-r²SCAN's missed by 0.13, HISS's by 0.18 and r²SCAN's by 0.28. Differences within a host missed by 0.14 eV, which is 90% of their mean size, though those over 0.2 eV had the right sign in 93% of pairs. The only three in oxides (Ga₂O₃ and ZnO) were all about 0.4 eV too shallow (34 to 71% of their depth). HSE06's gaps of GaN and AlN are 8% too narrow, and the other hybrids' 5 to 16% too wide. Oxides' gaps may be further off.", "relaxation_energies": "Missed. 20 were too large by 0.17 eV on average (53% of the measured mean), as an offset and not a factor, and the other hybrids' were larger still. In GaN about 0.07 eV of that comes from how the measured ones are defined. Changes within a host were good to 28%, and those over 0.1 eV had the right sign in 96% of pairs. Ten phonon energies were 37% too low, largely as they leave out the ions beyond the cell.", "light": "Missed. All 16 energies were too low, by 0.45 eV on average (17%; DD-r²SCAN's missed by 12% and HISS's by 11%) and by up to 1.3 in ZnO, though changes over 0.2 eV within a host all had the right sign. Ten widths in GaN were within 11% on average, but their order was unreliable.", "cross_sections": "Missed badly. 30 of 44 got a value. The 16 that release under three times their relaxation energy were off by a median factor of 10, and by up to 10⁵. The other 14 were off by a median factor of about 6,000, and by up to 10¹⁰ or more, nearly all too low, as were all 7 at attractive centres.", "barriers": "Missed. The cross-sections' own had a value for only 11, which missed by 0.02 eV on average, or as much as their size. Of the 16 classical barriers on the curves, 8 were under 0.1 eV, and the rest were 0.12 to 2.3 eV. So a high barrier or a small cross-section here doesn't show that the real capture is slow."}, "known_error": "A random sample, of 69 levels of 25 defects, was repeated in HSE06 in a cell about twice as large, at one k-point. In gaps over 2 eV the levels moved by 0.3% of the gap on average, the relaxation energies by 1.5% of their mean and the barriers by 5% of theirs. In narrower gaps those were 1.3%, 7% and 27%, the last mostly in a few cases. Cross-sections typically moved under twofold, but at worst by over 10⁵ (in Ge). By the later, fuller set of those repeats, about one in nine distances between the minima, and one in seven Huang–Rhys factors, moved by 10% or more. Searching 26 crossings in all coordinates changed their barriers by about 20% of their mean, and lowered 5 by over 0.1 eV. In a small cell, VASP's HSE06 repeated 172 sums of the two relaxation energies to 0.3% of their mean in the wider gaps, and to 0.5% in the narrower. In one more it ended in another electronic state, and was 55% higher. A barrier that rests on an extended curve is rough. Searching 61 defects again, with three times the random moves, found a lower state at 7 of their 183 stable charges (4%).", "definitions": "Q is the mass-weighted distance along the straight line from the higher charge's minimum (x = 0) to the lower's (x = 1). A charge's relaxation energy is its energy at the other's structure above its own minimum. Its phonon energy is from the cell's curvature along Q about that minimum, and its Huang–Rhys factor counts the phonons in its relaxation. A barrier on the curves is the least classical energy at which the two states meet, with the carrier at its band's edge. Tunnelling or a crossing off the line can make a real activation energy far lower, and a repulsive centre's field adds to it. Marcus's is (released − λ)²/4λ, for the mean relaxation energy λ, where the two are within twofold. A capture is inverted if it releases more than the final charge's relaxation energy. Light's energies are vertical ones, between the level and that band's edge. They're given where they lie in the gap and both charges keep the carrier on the defect, and don't show that it glows. A width is at half height, for a Gaussian. It takes one vibration along the line for all those in the cell, and so is narrower than they would give wherever soft and stiff ones both take part. A cross-section is for direct capture by many phonons alone, into one final structure, and is the coefficient over √(3kT/m), with the density-of-states mass. It leaves out capture through excited or hydrogen-like states, other vibrations, Auger capture and light, so a real one can be far larger. The carrier is taken to be in its band, though many oxides trap holes by themselves. A host's atom between the sites, with an empty site beside it, has sometimes just swung aside by about 1 Å, with its bonds whole. A small v is a vacancy.", "notes_with_values_in_HSE06_unless_they_name_another_method": ["Some of these results are doubtful; see the notes after them."], "band_gap_eV": {"HSE06": 3.14, "DD-r²SCAN": 3.5, "HISS": 3.68, "r²SCAN": 2.61}, "level_above_valence_band_eV": {"HSE06": 0.39, "DD-r²SCAN": 0.53, "HISS": 0.56, "r²SCAN": 0.14}, "distance_between_the_minima_u½Å": {"HSE06": 0.76, "DD-r²SCAN": 0.76, "HISS": 0.81, "r²SCAN": 0.65}, "longest_move_of_an_atom_Å": {"HSE06": 0.07, "DD-r²SCAN": 0.07, "HISS": 0.08, "r²SCAN": 0.06}, "part_of_each_relaxation_energy_from_ions_beyond_the_cell_eV": 0.09, "states": [{"charge": 1, "net_spin_μB": 1, "structure_in_HSE06": "One Si lies 0.32 Å from a 4-fold site of C, with 1 C at 1.83 Å and 3 Si at 2.22 to 2.28 Å. One C lies on a 4-fold site of Si, with 3 C at 1.64 to 1.65 Å and 1 Si at 1.83 Å. Those two atoms are 1.83 Å apart.", "relaxation_energy_eV": {"HSE06": 0.35, "DD-r²SCAN": 0.35, "HISS": 0.42, "r²SCAN": 0.24}, "phonon_energy_meV": {"HSE06": 62, "DD-r²SCAN": 63, "HISS": 65, "r²SCAN": 59}, "Huang_Rhys_factor": {"HSE06": 4.9, "DD-r²SCAN": 4.9, "HISS": 5.8, "r²SCAN": 3.2}}, {"charge": 0, "net_spin_μB": 0, "structure_in_HSE06": "One Si lies 0.30 Å from a 4-fold site of C, with 1 C at 1.85 Å and 3 Si at 2.19 to 2.21 Å. One C lies on a 4-fold site of Si, with 3 C at 1.64 to 1.65 Å and 1 Si at 1.85 Å. Those two atoms are 1.85 Å apart.", "relaxation_energy_eV": {"HSE06": 0.4, "DD-r²SCAN": 0.41, "HISS": 0.48, "r²SCAN": 0.32}, "phonon_energy_meV": {"HSE06": 68, "DD-r²SCAN": 69, "HISS": 73, "r²SCAN": 69}, "Huang_Rhys_factor": {"HSE06": 5.3, "DD-r²SCAN": 5.3, "HISS": 6.1, "r²SCAN": 4.1}}], "electron_capture": {"reaction": "C_Si–Si_C(+1) + e⁻ → C_Si–Si_C(0)", "centre": "attractive", "energy_released_eV": {"HSE06": 2.75, "DD-r²SCAN": 2.97, "HISS": 3.12, "r²SCAN": 2.46}, "barrier_on_the_curves_eV": {"HSE06": "over 2.5", "DD-r²SCAN": "over 2.5", "HISS": "over 2.5", "r²SCAN": "over 2.5"}, "Marcus's_barrier_eV": {"HSE06": "over 2.5", "DD-r²SCAN": "over 2.5", "HISS": "over 2.5", "r²SCAN": "over 2.5"}, "emitted_light_eV": {"HSE06": 2.35, "DD-r²SCAN": 2.57, "HISS": 2.64, "r²SCAN": 2.14}, "its_width_at_0_K_eV": {"HSE06": 0.43, "DD-r²SCAN": 0.43, "HISS": 0.47, "r²SCAN": 0.4}, "absorbed_light_that_frees_the_carrier_eV": {"HSE06": 3.1, "DD-r²SCAN": 3.33, "HISS": 3.54}, "doubts_on_the_cross_section": "In HSE06 the capture releases over three times its relaxation energy, where one vibration gives far too little, and other routes usually take over. An attractive centre often captures much faster through its hydrogen-like states.", "direct_multiphonon_cross_section_at_300_K_cm²": {"HSE06": "under 1e-24", "DD-r²SCAN": "under 1e-24", "HISS": "under 1e-24", "r²SCAN": "under 1e-24"}, "in_HSE06": {"coupling_eV_per_u½Å": 0.0032, "coupling_taken_at": "C_Si–Si_C(0)", "Sommerfeld_factor_at_300_K": 9.5}}, "hole_capture": {"reaction": "C_Si–Si_C(0) + h⁺ → C_Si–Si_C(+1)", "centre": "neutral", "energy_released_eV": {"HSE06": 0.39, "DD-r²SCAN": 0.53, "HISS": 0.56, "r²SCAN": 0.14}, "barrier_rests_on_an_extended_curve_in": "HSE06, DD-r²SCAN and HISS", "barrier_on_the_curves_eV": {"HSE06": 0.0, "DD-r²SCAN": 0.03, "HISS": 0.02, "r²SCAN": 0.01}, "Marcus's_barrier_eV": {"HSE06": 0.0, "DD-r²SCAN": 0.01, "HISS": 0.01, "r²SCAN": 0.02}, "emitted_light_eV": {"DD-r²SCAN": 0.18, "HISS": 0.14}, "absorbed_light_that_frees_the_carrier_eV": {"HSE06": 0.79, "DD-r²SCAN": 0.94, "HISS": 1.04, "r²SCAN": 0.47}, "doubts_on_the_cross_section": "A value over 2.6e-14 cm² passes what s-wave scattering allows at 300 K, so it only shows that the capture is very fast.", "direct_multiphonon_cross_section_at_300_K_cm²": {"HSE06": 3.4e-14, "DD-r²SCAN": 2.4e-14, "HISS": 3e-14, "r²SCAN": 2.4e-14}, "its_range_among_the_hybrids_in_decades": 0.2, "in_HSE06": {"coupling_eV_per_u½Å": 0.12, "coupling_taken_at": "C_Si–Si_C(+1)", "Sommerfeld_factor_at_300_K": 1.0, "coefficient_at_300_K_cm³_per_s": 3.1e-07, "cross_section_cm²": {"150 K": 4.9e-14, "450 K": 2.7e-14}, "its_activation_energy_near_300_K_eV": -0.01}}, "agreement_between_methods": {"the_level_lies": {"in the gap's lower half": "HSE06, DD-r²SCAN, HISS and r²SCAN"}, "the_lower_barrier_on_the_curves_is": {"the hole's": "HSE06, DD-r²SCAN, HISS and r²SCAN"}, "the_electron's_capture_is": {"inverted": "HSE06, DD-r²SCAN, HISS and r²SCAN"}, "the_hole's_capture_is": {"inverted": "HSE06, DD-r²SCAN and HISS", "not inverted": "r²SCAN"}, "range_of_λ_among_the_hybrids_as_percent_of_its_mean": 19}, "atoms_in_HSE06": {"orbital_that_takes_the_carrier": "By Löwdin's projections at x = 0.5 and one k-point, which can make like atoms differ, it has 26% on Si1 (mostly p), 11% on Si4 (mostly p), 9% on Si3 (mostly p), 8% on C6 (mostly p) and 8% on C5 (mostly p), and 12% on the half of the atoms that is furthest from the defect.", "bonds_and_near_distances_that_change_most_Å_from_+1_to_0": ["Si4–Si1 2.276 → 2.194", "Si3–Si1 2.262 → 2.194", "Si6–C6 1.901 → 1.853", "C5–Si5 1.897 → 1.853", "Si4–C8 1.842 → 1.875", "C7–Si4 1.845 → 1.874"], "columns": "atom | place at x = 0, in Å from the defect's middle | move to x = 1, in Å | moments at x = 0 and 1, in μB", "nearest_atoms": ["Si1 | 0.74 0.42 -0.33 | 0.03 0.02 0.03 | 0.24 0.00", "C1 | -0.74 -0.42 0.33 | 0.01 0.00 -0.01 | 0.01 0.00", "C2 | -0.59 -0.34 1.96 | 0.00 0.00 -0.01 | 0.00 0.00", "C3 | -1.97 0.46 -0.32 | 0.00 0.00 0.00 | 0.01 0.00", "C4 | -0.59 -1.94 -0.32 | 0.00 0.00 0.00 | 0.01 0.00", "Si2 | 0.98 0.57 -2.53 | 0.01 0.00 0.03 | 0.01 0.00", "Si3 | 2.75 -0.38 0.34 | -0.05 -0.03 -0.03 | 0.10 0.00", "Si4 | 1.04 2.58 0.34 | -0.05 -0.04 -0.03 | 0.12 0.00", "C5 | 2.56 -2.09 -0.40 | 0.03 -0.04 0.00 | 0.08 0.00", "C6 | -0.53 3.26 -0.40 | -0.02 0.05 0.00 | 0.08 0.00", "C7 | 1.02 2.39 2.17 | 0.00 0.02 0.00 | 0.03 0.00", "C8 | 2.58 3.27 -0.41 | -0.01 0.01 0.00 | 0.02 0.00", "Si5 | 4.11 -2.98 0.23 | 0.00 -0.01 -0.01 | 0.02 0.00", "Si6 | -0.52 5.05 0.23 | -0.01 0.00 -0.01 | 0.03 0.00"]}, "curves_in_HSE06": {"columns": "x | Q in u½Å | the cell's energy in eV above its own minimum, of C_Si–Si_C(+1) | of C_Si–Si_C(0). Brackets mark a point that the curve leaves out, as one charge's electrons are changing their state there or before it, and a dash one that wasn't obtained.", "points": ["-3.20 | -2.44 | 2.584 | 4.805", "-2.32 | -1.77 | 1.391 | 3.138", "-1.51 | -1.15 | 0.596 | 1.853", "-0.73 | -0.55 | 0.140 | 0.908", "0.00 | 0.00 | 0.000 | 0.312", "0.25 | 0.19 | 0.017 | 0.177", "0.50 | 0.38 | 0.066 | 0.079", "0.75 | 0.57 | 0.147 | 0.020", "1.00 | 0.76 | 0.258 | 0.000", "1.66 | 1.27 | (0.583) | 0.144", "2.35 | 1.79 | – | 0.606", "3.03 | 2.31 | – | 1.405", "3.75 | 2.86 | – | 2.604"]}, "host_crystal": {"primitive_cell_Å": ["3.0779 0.0000 0.0000", "-1.5390 2.6655 0.0000", "0.0000 0.0000 10.0772"], "supercell_matrix": [[0, 4, 0], [2, -1, -1], [-5, -2, 0]], "nearest_image_Å": 12.3, "means_over_directions_in_r²SCAN": {"optical_permittivity": 6.64, "static_permittivity": 10.0, "mean_longitudinal_optical_phonon_meV": 121}, "masses_of_one_band_and_valley_in_HSE06": {"electron": {"density_of_states": 0.35, "harmonic_mean": 0.34}, "hole": {"density_of_states": 1.6, "harmonic_mean": 0.68}}}, "notes_on_the_results": {"notes_with_values_in_HSE06_unless_they_name_another_method": ["This C_Si–Si_C(0) lies 0.04 eV above the lowest that was found at that charge. The level between the two charges' lowest states is at 0.36 eV from the valence band's edge."]}, "run_times": ["HSE06 relaxation and search for lower electronic states in our DFT code, 3 runs (160 atoms): 20 to 24 s each on one H100.", "HSE06 in our DFT code: both charges' relaxations, the points of both curves, and the searches for lower electronic states (160 atoms): 152 s on one H100.", "HSE06 relaxation of the perfect supercell, and band edges in the primitive cell, in our DFT code (160 atoms): 12 s on one H200.", "HSE06 electron–phonon couplings with the band edges in our DFT code (160 atoms): 114 s on one H100.", "DD-r²SCAN in our DFT code: both charges' relaxations, the points of both curves, and the searches for lower electronic states (160 atoms): 180 s on one H100.", "DD-r²SCAN relaxation of the perfect supercell, and band edges in the primitive cell, in our DFT code (160 atoms): 15 s on one H100.", "HISS in our DFT code: both charges' relaxations, the points of both curves, and the searches for lower electronic states (160 atoms): 241 s on one H100.", "HISS relaxation of the perfect supercell, and band edges in the primitive cell, in our DFT code (160 atoms): 33 s on one H200.", "r²SCAN in our DFT code: both charges' relaxations, the points of both curves, and the searches for lower electronic states (160 atoms): 828 s on 32 vCPUs (AMD EPYC 9755).", "r²SCAN relaxation of the perfect supercell, and band edges in the primitive cell, in our DFT code (160 atoms): 17 s on 32 vCPUs (AMD EPYC)."]}